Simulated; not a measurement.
{"formula": "Ag2CrO2", "space_group": "P-3m1", "property": "band gap", "method": {"name": "HSE06, without phonons or spin–orbit coupling", "program": "dft", "known_error": "In our tests HSE06 left no gap in two magnets that are measured to have one of about 1 eV or more."}, "notes": ["The calculation keeps the crystal's symmetry, so it could miss a gap that needs orbitals or charges to order, or atoms to pair.", "The remaining notes are on the crystal's structure and ground state.", "r²SCAN+U can choose the wrong magnetic order, or give one to a crystal that really has none."], "caution": "The crystal's structure or ground state is in some doubt; see the notes after the results.", "structure": {"cell": {"a": 2.952, "c": 8.665}, "sites": [["Ag", "2d", "1/3", "2/3", 0.3692], ["Cr", "1a", 0, 0, 0], ["O", "2d", "1/3", "2/3", 0.1154]], "relaxed_in": "r²SCAN+U (U = 1 eV on Cr)", "starting_structure": "a calculated one from the Materials Cloud three-dimensional crystals database, as copied in the data set Massive Atomic Diversity"}, "values": {"band_gap_eV": 0.0, "sizes_of_the_largest_moments_within_atomic_spheres_μB": {"Cr": 2.43}}, "ground_state": {"method": "r²SCAN+U", "program": "dft", "energy_above_hull_meV_per_atom": 21, "band_gap_eV": 0.0, "magnetic_order": "ferromagnetic"}, "notes_on_the_results": {"notes": ["Neither spin has a gap at the Fermi level in HSE06.", "The remaining notes are on the crystal's structure and ground state.", "The crystal comes out as a metal with its U, which suits insulators: a U favours moments, and an order of charges or orbitals that would open a gap can be missed."]}, "run_times": {"this_property": ["HSE06 single point with band energies, 2 runs (5 atoms, 243 k-points, bands at 7 k-points, spin-polarised): 1.8 to 2.0 min each on 16 vCPUs (AMD EPYC).", "PBEsol+U single point, 6 runs (5 atoms, 50 k-points, spin-polarised): 5 to 6 s each on 4 vCPUs (AMD EPYC), summing to 34 s.", "PBEsol+U search for the lowest filling of the orbitals (5 atoms, 50 k-points, spin-polarised, light settings): 3 s on 4 vCPUs (AMD EPYC).", "Together these used 62 vCPU-minutes."]}}